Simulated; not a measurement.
{"formula": "Mn3IrN", "space_group": "Pm-3m", "property": "phonon-limited electrical resistivity", "method": {"name": "An attempt at harmonic phonons and their coupling to each spin's electrons by linear response in PBEsol, without spin–orbit coupling", "program": "dft", "known_error": "It leaves out magnons and disorder of the spins, and in our tests it gave 0.24 to 0.79 times the measured resistivities of seven magnets that are ordered at 300 K, and Fe's current a polarisation of 21%, against 77% measured in a film (arXiv:2412.20531)."}, "notes": ["It's in PBEsol since the DFT code's linear response in r²SCAN doesn't take magnets.", "The remaining notes are on the crystal's structure and ground state.", "r²SCAN can give a metal moments that are too large, or that the real one lacks, and can choose the wrong order.", "r²SCAN's large moments on Mn made several metals' volumes over 5% too large in our tests."], "caution": "Some of these results are doubtful; see the notes after them.", "structure": {"cell": {"a": 3.93}, "sites": [["Mn", "3c", 0, 0.5, 0.5], ["Ir", "1a", 0, 0, 0], ["N", "1b", 0.5, 0.5, 0.5]], "relaxed_in": "r²SCAN", "starting_structure": "a measured one from the Crystallography Open Database"}, "values": {"resistivity_300K_microohm_cm": null}, "ground_state": {"method": "r²SCAN", "program": "dft", "energy_above_hull_meV_per_atom": 2, "magnetic_order": "antiferromagnetic"}, "notes_on_the_results": {"notes": ["No value is given. PBEsol loses or turns 55% of its moments, so the response would be of another state than the ground state's. Either state may be the real one.", "In PBEsol it has an imaginary harmonic phonon, of 16.9i meV at q = (0.33, 0, 0) in the reciprocal axes of the cell that it relaxes to, in another space group, as folded into the magnetic cell's zone. In this magnetic order the crystal may distort, or be held by its atoms' own motion, or the functional may be wrong. In that phonon, Mn has 98% of the atoms' mean square displacement. Of the mean square motion between Mn and its nearest neighbours (N), 3% is along the bonds and the rest across them. The run stops at the first phonon past about 2.5i meV, so any that it hadn't reached may be more strongly imaginary.", "The run wasn't on the structure given, but on the one to which it relaxes again in PBEsol.", "The remaining notes are on the crystal's structure and ground state.", "In its magnetic order, a distortion strains the crystal by up to 1.2% and shifts atoms by up to 0.05 Å, which is averaged out in the structure that is given."]}, "run_times": {"this_property": ["PBEsol single point, 2 runs (10 atoms, spin-polarised): 7 s (64 k-points) and 23 s (800 k-points) on 4 vCPUs (AMD EPYC).", "PBEsol relaxation (10 atoms, 294 k-points, spin-polarised, 10 steps): 15 s on 16 vCPUs (AMD EPYC).", "PBEsol DFPT electron–phonon coupling with its ground state and Boltzmann resistivity, stopped early after an imaginary phonon (10 atoms, 486 k-points, 18-point q-mesh, spin-polarised): 31 min on 60 vCPUs (Intel Xeon).", "Together these used 31 vCPU-hours."]}}